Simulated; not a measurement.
{"formula": "BaMn2V2O8", "space_group": "I4_1/acd", "property": "phonon spectrum", "method": {"name": "harmonic phonons by finite displacements in r²SCAN+U", "program": "The DFT code for the forces and phonopy 4.13 for the interpolation, with our own scripts for the force constants and sums", "known_error": "In our tests of r²SCAN on magnetic insulators, mostly with a U, the highest optical frequency at Γ, without any longitudinal shift, was typically 1% from the measured one and at worst 35% (17 crystals), and the entropy, which lacks the spins' part, up to 22% too low (4)."}, "notes": ["The force constants are from frozen waves at 4 distinct wavevectors, on a superlattice that is at least 17 Å across.", "The LO–TO splitting is from Born charges and ε∞ found by perturbation theory with PBEsol+U, on the crystal as relaxed in PBEsol+U, with a U of 3.9 eV on Mn and 2.4 eV on V, so the longitudinal modes and the highest frequency are less sure than the rest.", "The sums over the modes are given whether or not the crystal survives to each temperature, and leave out anharmonicity, thermal expansion and the spins' part.", "An instability between the calculated wavevectors could be missed, as could a weak one to a uniform strain.", "The Debye temperature is that of a Debye spectrum with the same mean frequency, and can lie far from the usual one, which rests on the sound waves.", "The dispersion's lines are in the reciprocal axes of the conventional cell, and run from Γ up to the wave that doubles the primitive cell. A point with * is interpolated, which is least sure for the lowest branches, and can make a real mode imaginary. At ζ = 0 the longitudinal modes have their shift for that direction. Only the lowest and the highest modes are listed, and … stands for the rest.", "Wavevectors q are in the reciprocal axes of the conventional cell. After ≡ comes the shortest equivalent one.", "The remaining notes are on the crystal's structure and ground state.", "In our tests on oxides of divalent Mn or Ni, the gap in r²SCAN with a U was mostly too narrow, by up to 1.8 eV.", "r²SCAN+U can choose the wrong magnetic order, or give one to a crystal that really has none."], "values": {"has_imaginary_modes": false, "highest_frequency_cm-1": 893, "optical_frequencies_at_gamma_cm-1": [23, 62, 66, 68, 68, 69, 89, 89, 90, 92, 92, 93, 93, 113, 120, 120, 122, 122, 122, 128, 128, 130, 134, 134, 139, 141, 143, 144, 151, 153, 153, 159, 159, 162, 163, 163, 176, 177, 177, 177, 179, 185, 186, 192, 195, 195, 196, 196, 201, 204, 207, 210, 214, 214, 217, 218, 219, 222, 222, 227, 227, 233, 233, 237, 237, 249, 254, 254, 256, 256, 263, 266, 272, 273, 280, 280, 284, 289, 289, 295, 299, 319, 323, 331, 331, 335, 336, 336, 336, 344, 356, 356, 361, 362, 366, 371, 371, 372, 372, 374, 382, 382, 387, 387, 387, 389, 390, 391, 391, 399, 399, 401, 405, 414, 415, 415, 420, 423, 430, 430, 439, 732, 743, 744, 744, 746, 749, 760, 760, 765, 774, 777, 778, 780, 780, 787, 794, 794, 813, 813, 815, 815, 815, 815, 823, 843, 850, 850, 852, 852, 854, 883, 893], "frequencies_at_zone_boundary_cm-1": {"q = (1/2, 1/2, 0)": [33, 33, 60, 60, 68, 68, 76, 76, 81, 81, 85, 85, 88, 88, 105, 105, 113, 113, 115, 115, 128, 128, 130, 130, 131, 131, 137, 137, 140, 140, 140, 140, 152, 152, 154, 154, 159, 159, 170, 170, 176, 176, 181, 181, 188, 188, 190, 190, 191, 191, 198, 198, 207, 207, 213, 213, 214, 214, 218, 218, 230, 230, 235, 235, 237, 237, 244, 244, 247, 247, 261, 261, 265, 265, 270, 270, 280, 280, 281, 281, 288, 288, 298, 298, 312, 312, 331, 331, 335, 335, 341, 341, 354, 354, 355, 355, 361, 361, 369, 369, 372, 372, 379, 379, 384, 384, 391, 391, 392, 392, 397, 397, 398, 398, 401, 401, 413, 413, 416, 416, 420, 420, 437, 437, 737, 737, 752, 752, 757, 757, 758, 758, 764, 764, 782, 782, 789, 789, 790, 790, 808, 808, 814, 814, 825, 825, 828, 828, 844, 844, 845, 845, 876, 876, 889, 889], "q = (0, 0, 1) ≡ (1, 0, 0)": [52, 52, 62, 62, 63, 63, 75, 75, 83, 83, 90, 90, 92, 92, 105, 105, 112, 112, 118, 118, 121, 121, 126, 126, 133, 133, 134, 134, 138, 138, 142, 142, 158, 158, 158, 158, 160, 160, 168, 168, 175, 175, 175, 175, 192, 192, 196, 196, 203, 203, 203, 203, 210, 210, 212, 212, 214, 214, 216, 216, 217, 217, 235, 235, 237, 237, 240, 240, 245, 245, 255, 255, 258, 258, 270, 270, 278, 278, 288, 288, 292, 292, 296, 296, 322, 322, 328, 328, 331, 331, 344, 344, 347, 347, 355, 355, 363, 363, 364, 364, 367, 367, 385, 385, 386, 386, 387, 387, 390, 390, 394, 394, 402, 402, 402, 402, 408, 408, 414, 414, 423, 423, 433, 433, 736, 736, 750, 750, 755, 755, 761, 761, 778, 778, 785, 785, 786, 786, 799, 799, 808, 808, 823, 823, 824, 824, 828, 828, 828, 828, 853, 853, 869, 869, 887, 887], "q = (1/2, 0, 1/2)": [56, 56, 61, 61, 62, 62, 76, 76, 85, 85, 90, 90, 94, 94, 98, 98, 105, 105, 113, 113, 118, 118, 126, 126, 130, 130, 135, 135, 139, 139, 141, 141, 147, 147, 152, 152, 165, 165, 174, 174, 175, 175, 182, 182, 188, 188, 197, 197, 198, 198, 204, 204, 206, 206, 214, 214, 216, 216, 223, 223, 225, 225, 231, 231, 237, 237, 237, 237, 248, 248, 251, 251, 259, 259, 262, 262, 268, 268, 281, 281, 300, 300, 311, 311, 320, 320, 331, 331, 334, 334, 343, 343, 347, 347, 354, 354, 362, 362, 368, 368, 370, 370, 372, 372, 380, 380, 386, 386, 391, 391, 393, 393, 401, 401, 407, 407, 413, 413, 421, 421, 432, 432, 436, 436, 744, 744, 751, 751, 753, 753, 760, 760, 764, 764, 778, 778, 783, 783, 799, 799, 812, 812, 815, 815, 819, 819, 831, 831, 839, 839, 857, 857, 866, 866, 884, 884]}, "dispersion_cm-1": {"(ζ, 0, 0)": {"ζ = 0": [0, 0, 0, 23, 62, 66, 68, 68, 69, 89, 90, 90, 92, 92, 93, 99, 113, 120, 120, "…", 850, 850, 852, 852, 854, 883, 883, 893], "ζ = 1/2*": [32, 39, 48, 52, 67, 70, 76, 76, 78, 80, 84, 85, 91, 93, 94, "…", 855, 862, 885, 885, 886], "ζ = 1": [52, 52, 63, 63, 63, 63, 75, 75, 83, 83, 90, 90, 92, 92, 105, 105, 112, 112, 118, 118, 121, 121, 126, 126, 133, 133, 135, 135, 138, 138, "…", 828, 828, 828, 828, 853, 853, 869, 869, 887, 887]}, "(ζ, ζ, 0)": {"ζ = 0": [0, 0, 0, 23, 62, 66, 68, 68, 69, 89, 90, 90, 92, 92, 93, 99, 113, 120, 120, "…", 850, 850, 852, 852, 854, 883, 883, 893], "ζ = 1/4*": [23, 24, 37, 51, 62, 69, 70, 72, 73, 86, 88, 88, 89, 91, 95, "…", 849, 863, 884, 886, 890], "ζ = 1/2": [33, 33, 60, 60, 68, 68, 76, 76, 81, 81, 85, 85, 88, 88, 105, 105, 113, 113, 115, 115, 128, 128, 130, 130, 131, 131, 137, 137, 140, 140, "…", 828, 828, 844, 844, 845, 845, 876, 876, 889, 889]}, "(0, 0, ζ)": {"ζ = 0": [0, 0, 0, 45, 62, 66, 68, 68, 69, 89, 89, 90, 92, 92, 93, 93, 117, 120, 120, 122, 122, 122, "…", 852, 852, 854, 861, 883, 893], "ζ = 1/2*": [52, 52, 60, 62, 67, 70, 70, 72, 87, 87, 95, 95, 95, 100, 100, 100, 100, 104, 104, 108, 113, 113, "…", 858, 862, 862, 865, 865, 891], "ζ = 1": [52, 52, 63, 63, 63, 63, 75, 75, 83, 83, 90, 90, 92, 92, 105, 105, 112, 112, 118, 118, 121, 121, 126, 126, 133, 133, 135, 135, 138, 138, "…", 828, 828, 828, 828, 853, 853, 869, 869, 887, 887]}}, "density_of_states": {"bin_width_cm-1": 50, "percent_of_modes": [1, 9, 12, 11, 12, 8, 7, 12, 7, 0, 0, 0, 0, 0, 2, 8, 7, 3]}, "mean_frequency_cm-1": 356, "mean_frequency_by_element_cm-1": {"Ba": 90, "Mn": 190, "V": 415, "O": 416}, "debye_temperature_of_the_mean_frequency_K": 683, "widest_gap_cm-1": 290, "branch_groups": [{"branches": 124, "range_cm-1": [0, 442], "kinetic_energy_percent": {"O": 58, "Mn": 19, "V": 13}}, {"branches": 32, "range_cm-1": [732, 893], "kinetic_energy_percent": {"O": 74, "V": 26}}], "zero_point_energy_meV_per_atom": 66.3, "vibrational_free_energy_meV_per_atom": {"50 K": 66, "100 K": 64, "200 K": 54, "298 K": 35, "600 K": -57, "1000 K": -234}, "vibrational_entropy_J_per_K_mol_atoms": {"50 K": 1.6, "100 K": 5.8, "200 K": 14.4, "298 K": 21.4, "600 K": 36.2, "1000 K": 48.3}, "isochoric_heat_capacity_J_per_K_mol_atoms": {"50 K": 3.5, "100 K": 9.0, "200 K": 15.7, "298 K": 19.1, "600 K": 23.0, "1000 K": 24.2}, "isochoric_specific_heat_at_298_K_J_per_g_K": 0.521, "mean_on_site_force_constant_N_per_m": {"Ba": 83, "Mn": 137, "V": 768, "O": 218}, "rms_displacement_along_one_axis_at_298_K_Å": {"Ba": 0.102, "Mn": 0.083, "V": 0.076, "O": 0.098}, "rms_displacement_along_one_axis_at_0_K_Å": {"Ba": 0.04, "Mn": 0.044, "V": 0.039, "O": 0.061}, "rms_displacement_by_axis_at_298_K_Å": {"Ba": {"c": 0.118, "perpendicular to c": 0.093}, "Mn": {"c": 0.078, "perpendicular to c": 0.085}, "V": {"c": 0.078, "perpendicular to c": 0.075}, "O": {"c": 0.098, "perpendicular to c": 0.098}}}, "structure": {"origin_choice": 2, "cell": {"a": 12.613, "c": 8.651}, "sites": [["Ba", "8a", 0, 0.25, 0.375], ["Mn", "16f", 0.1688, 0.4188, 0.125], ["V", "16e", 0.0788, 0, 0.25], ["O", "32g", 0.0015, 0.0879, 0.657], ["O", "32g", 0.1554, 0.0722, 0.3796]], "relaxed_in": "r²SCAN+U (U = 1.7 eV on Mn and 1 eV on V)", "starting_structure": "a measured one from the Crystallography Open Database"}, "ground_state": {"method": "r²SCAN+U", "program": "dft", "energy_above_hull_meV_per_atom": 0, "magnetic_order": "antiferromagnetic"}, "notes_on_the_results": {"notes": ["The optical frequencies at Γ are without the shift of the longitudinal modes, which takes none above the highest.", "The zone's boundary is listed only where a wave doubles the cell. The softest mode there has 67% of its kinetic energy on Ba, 15% on O and 11% on V. Ba moves furthest.", "The forces are those of its calculated antiferromagnetic order at 0 K."]}, "run_times": {"this_property": ["r²SCAN+U single point, 95 runs (spin-polarised): from 54 s (52 atoms, 32 k-points) to 4.6 min (104 atoms, 16 k-points) on 16 vCPUs, summing to 3.6 h.", "PBEsol+U single point, 2 runs (52 atoms, spin-polarised): 19 s (3×3×3 k-mesh) and 42 s (81 k-points) on 16 vCPUs (AMD EPYC).", "PBEsol+U relaxation (52 atoms, 3×3×3 k-mesh, spin-polarised, 4 steps): 30 s on 16 vCPUs (AMD EPYC).", "PBEsol+U single point with band energies, 3 runs (52 atoms, 81 k-points, spin-polarised): from 69 s (bands at 15 k-points) to 1.8 min (bands at 33 k-points) on 16 vCPUs (AMD EPYC), summing to 4.2 min.", "PBEsol+U DFPT permittivity and Born charges with their ground state (52 atoms, 3×3×3 k-mesh, further k-points of its own for the field's response, spin-polarised): 1.9 min on 16 vCPUs (AMD EPYC).", "phonopy, phonon spectrum and thermal properties from given force constants (52 atoms): 20 s on 4 vCPUs (AMD EPYC).", "phonopy, phonon density of states from given force constants (52 atoms): 8 s on 4 vCPUs (AMD EPYC).", "phonopy, phonon dispersion from given force constants (52 atoms): 4 s on 4 vCPUs (AMD EPYC).", "Together these used 60 vCPU-hours."]}}